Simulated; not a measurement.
{"series": "Ions by the loss of NsBu2 from SiHₙ(NsBu2), in the gas", "what_changes": "the number of H ligands, n", "about": "These values are gathered from the members' own records, and the series may have further members that aren't given here. A pair of members is compared in the methods that have both. The methods disagree on it if two put it in opposite orders, each by more than any stated margin, and it's otherwise too close to tell if one is within that margin. Signs are counted likewise. A percentage is null where the mean size is within the margin. Agreement between methods doesn't show that they're right.", "quantities": [{"quantity": "the threshold at 0 K of dissociative attachment, with the electron on what is lost, in eV", "methods_and_checks": ["A threshold is the least energy that an electron has to bring for the parts at rest, with no barrier or resonance calculated, and a negative one means that the step gives out energy. Single points in PySCF, in a triple-zeta basis with diffuse functions (quadruple zeta for CCSD(T)), on ωB97X-D3(BJ) structures, with a shared spin–orbit shift and, unless the value is vertical, zero-point energy. A member may never have been made. Each ion has the lowest form that any start reached. Other isomers weren't searched for, and may lie lower. Thresholds of attachment aren't checked against measurements."], "members": [{"member": "e⁻ + Si(NsBu2) → Si + NsBu2⁻", "ωB97M-V": 2.98, "PBE0-D3(BJ)": 3.04, "r²SCAN-D4": 2.91, "B2GP-PLYP-D3(BJ)": 2.99}, {"member": "e⁻ + SiH(NsBu2) → SiH + NsBu2⁻", "ωB97M-V": 3.19, "PBE0-D3(BJ)": 3.14, "r²SCAN-D4": 3.0, "B2GP-PLYP-D3(BJ)": 3.17}, {"member": "e⁻ + SiH2(NsBu2) → SiH2 + NsBu2⁻", "ωB97M-V": 1.94, "PBE0-D3(BJ)": 2.26, "r²SCAN-D4": 2.23, "B2GP-PLYP-D3(BJ)": 2.15}, {"member": "e⁻ + SiH3(NsBu2) → SiH3 + NsBu2⁻", "ωB97M-V": 2.93, "PBE0-D3(BJ)": 2.79, "r²SCAN-D4": 2.57, "B2GP-PLYP-D3(BJ)": 2.88, "CCSD(T)": 2.82}], "agreement": {"margin": 0.05, "all methods": {"on_each_member's_sign": {"agree": 4, "disagree": 0}, "on_each_pair's_order": {"agree": 5, "disagree": 0, "too_close_to_tell": 1}}, "PBE0-D3(BJ) against ωB97M-V": {"on_each_member's_sign": {"agree": 4, "disagree": 0}, "on_each_pair's_order": {"agree": 5, "disagree": 0, "too_close_to_tell": 1}, "mean_difference": 0.0475, "mean_absolute_difference_as_percent_of_the_mean_size": 5.2, "mean_absolute_difference_in_changes_between_members_as_percent_of_their_mean_size": 39.2}, "r²SCAN-D4 against ωB97M-V": {"on_each_member's_sign": {"agree": 4, "disagree": 0}, "on_each_pair's_order": {"agree": 5, "disagree": 0, "too_close_to_tell": 1}, "mean_difference": -0.0825, "mean_absolute_difference_as_percent_of_the_mean_size": 8.2, "mean_absolute_difference_in_changes_between_members_as_percent_of_their_mean_size": 54.5}, "B2GP-PLYP-D3(BJ) against ωB97M-V": {"on_each_member's_sign": {"agree": 4, "disagree": 0}, "on_each_pair's_order": {"agree": 5, "disagree": 0, "too_close_to_tell": 1}, "mean_difference": 0.0375, "mean_absolute_difference_as_percent_of_the_mean_size": 2.6, "mean_absolute_difference_in_changes_between_members_as_percent_of_their_mean_size": 21.3}}}, {"quantity": "the threshold at 0 K of dissociative ionisation, in eV", "methods_and_checks": ["A threshold is the least energy that an electron has to bring for the parts at rest, with no barrier or resonance calculated, and a negative one means that the step gives out energy. Single points in PySCF, in a triple-zeta basis with diffuse functions (quadruple zeta for CCSD(T)), on ωB97X-D3(BJ) structures, with a shared spin–orbit shift and, unless the value is vertical, zero-point energy. A member may never have been made. Each ion has the lowest form that any start reached. Other isomers weren't searched for, and may lie lower. The check that follows covers only the members that are marked as within it. On 16 measured thresholds of dissociative ionisation (of halomethanes, three hydrides and three carbonyls), ωB97M-V is off by a mean of 0.25 eV (2.1%), which passes the limit of 3% that was set beforehand, as do its trends."], "members": [{"member": "e⁻ + Si(NsBu2) → Si⁺ + NsBu2 + 2 e⁻", "ωB97M-V": 11.7, "PBE0-D3(BJ)": 11.95, "r²SCAN-D4": 11.94, "B2GP-PLYP-D3(BJ)": 11.81}, {"member": "e⁻ + SiH(NsBu2) → SiH⁺ + NsBu2 + 2 e⁻", "ωB97M-V": 11.74, "PBE0-D3(BJ)": 11.94, "r²SCAN-D4": 11.94, "B2GP-PLYP-D3(BJ)": 11.85}, {"member": "e⁻ + SiH2(NsBu2) → SiH2⁺ + NsBu2 + 2 e⁻", "ωB97M-V": 11.81, "PBE0-D3(BJ)": 11.91, "r²SCAN-D4": 11.84, "B2GP-PLYP-D3(BJ)": 11.86}, {"member": "e⁻ + SiH3(NsBu2) → SiH3⁺ + NsBu2 + 2 e⁻", "ωB97M-V": 11.72, "PBE0-D3(BJ)": 11.73, "r²SCAN-D4": 11.66, "B2GP-PLYP-D3(BJ)": 11.71, "CCSD(T)": 11.81}], "agreement": {"margin": 0.05, "all methods": {"on_each_member's_sign": {"agree": 4, "disagree": 0}, "on_each_pair's_order": {"agree": 1, "disagree": 2, "too_close_to_tell": 3}}, "PBE0-D3(BJ) against ωB97M-V": {"on_each_member's_sign": {"agree": 4, "disagree": 0}, "on_each_pair's_order": {"agree": 1, "disagree": 0, "too_close_to_tell": 5}, "mean_difference": 0.14, "mean_absolute_difference_as_percent_of_the_mean_size": 1.2, "mean_absolute_difference_in_changes_between_members_as_percent_of_their_mean_size": 234.3}, "r²SCAN-D4 against ωB97M-V": {"on_each_member's_sign": {"agree": 4, "disagree": 0}, "on_each_pair's_order": {"agree": 1, "disagree": 2, "too_close_to_tell": 3}, "mean_difference": 0.102, "mean_absolute_difference_as_percent_of_the_mean_size": 1.1, "mean_absolute_difference_in_changes_between_members_as_percent_of_their_mean_size": 305.7}, "B2GP-PLYP-D3(BJ) against ωB97M-V": {"on_each_member's_sign": {"agree": 4, "disagree": 0}, "on_each_pair's_order": {"agree": 1, "disagree": 0, "too_close_to_tell": 5}, "mean_difference": 0.065, "mean_absolute_difference_as_percent_of_the_mean_size": 0.6, "mean_absolute_difference_in_changes_between_members_as_percent_of_their_mean_size": 120.0}}}, {"quantity": "the threshold at 0 K of dissociative attachment, with the electron on what remains, in eV", "methods_and_checks": ["A threshold is the least energy that an electron has to bring for the parts at rest, with no barrier or resonance calculated, and a negative one means that the step gives out energy. Single points in PySCF, in a triple-zeta basis with diffuse functions (quadruple zeta for CCSD(T)), on ωB97X-D3(BJ) structures, with a shared spin–orbit shift and, unless the value is vertical, zero-point energy. A member may never have been made. Each ion has the lowest form that any start reached. Other isomers weren't searched for, and may lie lower. Thresholds of attachment aren't checked against measurements."], "members": [{"member": "e⁻ + Si(NsBu2) → Si⁻ + NsBu2", "ωB97M-V": 2.52, "PBE0-D3(BJ)": 2.31, "r²SCAN-D4": 2.13, "B2GP-PLYP-D3(BJ)": 2.55}, {"member": "e⁻ + SiH(NsBu2) → SiH⁻ + NsBu2", "ωB97M-V": 2.88, "PBE0-D3(BJ)": 2.51, "r²SCAN-D4": 2.28, "B2GP-PLYP-D3(BJ)": 2.84}, {"member": "e⁻ + SiH2(NsBu2) → SiH2⁻ + NsBu2", "ωB97M-V": 1.79, "PBE0-D3(BJ)": 1.74, "r²SCAN-D4": 1.59, "B2GP-PLYP-D3(BJ)": 1.94}, {"member": "e⁻ + SiH3(NsBu2) → SiH3⁻ + NsBu2", "ωB97M-V": 2.3, "PBE0-D3(BJ)": 2.19, "r²SCAN-D4": 2.04, "B2GP-PLYP-D3(BJ)": 2.45, "CCSD(T)": 2.34}], "agreement": {"margin": 0.05, "all methods": {"on_each_member's_sign": {"agree": 4, "disagree": 0}, "on_each_pair's_order": {"agree": 6, "disagree": 0}}, "PBE0-D3(BJ) against ωB97M-V": {"on_each_member's_sign": {"agree": 4, "disagree": 0}, "on_each_pair's_order": {"agree": 6, "disagree": 0}, "mean_difference": -0.185, "mean_absolute_difference_as_percent_of_the_mean_size": 7.8, "mean_absolute_difference_in_changes_between_members_as_percent_of_their_mean_size": 30.4}, "r²SCAN-D4 against ωB97M-V": {"on_each_member's_sign": {"agree": 4, "disagree": 0}, "on_each_pair's_order": {"agree": 6, "disagree": 0}, "mean_difference": -0.362, "mean_absolute_difference_as_percent_of_the_mean_size": 15.3, "mean_absolute_difference_in_changes_between_members_as_percent_of_their_mean_size": 38.1}, "B2GP-PLYP-D3(BJ) against ωB97M-V": {"on_each_member's_sign": {"agree": 4, "disagree": 0}, "on_each_pair's_order": {"agree": 6, "disagree": 0}, "mean_difference": 0.0725, "mean_absolute_difference_as_percent_of_the_mean_size": 3.9, "mean_absolute_difference_in_changes_between_members_as_percent_of_their_mean_size": 19.8}}}]}